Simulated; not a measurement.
{"formula": "Ba2CuTeO6", "space_group": "P-1", "property": "the optical frequencies, with the atoms that move in each", "method": {"name": "lattice dynamics at Γ, starting from the crystal as relaxed in r²SCAN+D3", "program": "our DFT code", "run_in": "r²SCAN+D3", "as_run": ["Our DFT code calculated the vibrations at Γ from displacements in r²SCAN+D3, for the relaxed crystal, in its magnetic order."], "in_general": "The harmonic frequencies at the zone centre of the primitive cell are calculated in the ground state's own method and magnetic order, for a metal or an insulator. They leave out the longitudinal shift, anharmonicity and the rest of the zone, so they can't show that a crystal is stable. Against 15 or more crystals' measurements, r²SCAN's and HSE06's highest frequency was typically 2 or 3% off, more if soft. Our DFT code gives the force constants, or VASP the forces on displaced atoms, from which our own scripts take them. The scripts impose the crystal's symmetry and the acoustic sum rule, and find the modes."}, "notes": ["Our DFT code calculated the vibrations at Γ from displacements in r²SCAN+D3, for the relaxed crystal, in its magnetic order."], "structure": {"cell": {"a": 5.702, "b": 5.845, "c": 10.093, "alpha": 74.26, "beta": 88.86, "gamma": 61.01}, "sites": [["Ba", "2i", 0.1275, 0.7388, 0.3772], ["Ba", "2i", 0.293, 0.433, 0.8514], ["Cu", "2i", 0.3956, 0.1856, 0.2152], ["Te", "1a", 0, 0, 0], ["Te", "1f", 0.5, 0, 0.5], ["O", "2i", 0.1595, 0.6346, 0.1234], ["O", "2i", 0.1636, 0.0935, 0.128], ["O", "2i", 0.1641, 0.2034, 0.3757], ["O", "2i", 0.3251, 0.8895, 0.9082], ["O", "2i", 0.3716, 0.2747, 0.5948], ["O", "2i", 0.3798, 0.7938, 0.6409]], "relaxed_in": "r²SCAN+D3", "starting_structure": "a calculated one from the Open Quantum Materials Database"}, "values": {"lowest_optical_vibration_at_Γ_in_cm⁻¹": 53, "highest_vibration_at_Γ_without_the_longitudinal_shift_in_cm⁻¹": 706}, "notes_on_the_results": {"notes": ["Optical vibrations at Γ in cm⁻¹, each with the element that has the largest share of its kinetic energy: 53 (54% O), 60 (53% Ba), 70 (52% Ba), 77 (53% Ba), 83 (66% Ba), 93 (78% Ba), 95 (89% Ba), 105 (74% Ba), 107 (61% Ba), 113 (57% Ba), 119 (44% Ba), 119 (80% Ba), 124 (90% Ba), 133 (55% Ba), 139 (53% O), 143 (35% Ba), 146 (42% Ba), 150 (56% O), 151 (49% Cu), 160 (60% Cu), 181 (90% O), 194 (57% Te), 201 (73% O), 210 (50% O), 228 (90% O), 244 (65% Cu), 248 (86% O), 256 (81% O), 262 (64% Cu), 269 (47% Cu), 281 (86% O), 318 (95% O), 334 (63% O), 347 (73% O), 350 (77% O), 355 (51% O), 361 (99% O), 372 (100% O), 388 (71% O), 392 (99% O), 392 (76% O), 394 (100% O), 405 (99% O), 449 (86% O), 479 (95% O), 564 (98% O), 574 (100% O), 584 (100% O), 592 (86% O), 597 (100% O), 616 (88% O), 620 (93% O), 629 (88% O), 651 (92% O), 676 (100% O), 705 (87% O), 706 (99% O). In a polar crystal these are the transverse frequencies.", "Each element's frequency in cm⁻¹, if one of its atoms moved in every primitive cell, all in step, with the other atoms held, as a root mean square over sites and directions: Ba 106, Cu 222, Te 307 and O 431. The root mean square of all the frequencies at Γ, with the three acoustic ones as zero, is 358 cm⁻¹."]}, "run_times": {"this_calculation": ["Our DFT code, r²SCAN+D3 finite-difference Γ-point phonons with their ground state (40 atoms, 48 k-points, spin-polarised): 2.4 h on 16 vCPUs (AMD EPYC)."]}}